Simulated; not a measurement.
{"formula": "CsLiSr2I6", "space_group": "R3", "property": "Bader charges", "method": {"name": "r²SCAN+rVV10, with Bader's analysis of the density", "program": "our DFT code", "known_error": "In our tests on over 100 crystals, our DFT code's and VASP's mean charges of an element differed by 0.01 e in the median, and by about 0.3 e at most, in perchlorates, where our DFT code's match a calculation with all the electrons."}, "notes": ["A Bader charge is not an oxidation state: in a salt it's usually smaller, and in an alloy it also counts how the atoms share the space.", "Our own script averages the atoms' charges, and gives any maximum of the density on a bond between two like atoms of a non-metal or metalloid to those atoms.", "The values leave out spin–orbit coupling.", "The remaining notes are on the crystal's structure and ground state.", "The gap of a halide in r²SCAN+rVV10 is typically 25 to 35% too narrow, by our tests.", "With spin–orbit coupling a gap in r²SCAN+rVV10 is usually too narrow, so it needn't be nearer the real one than the gap without."], "structure": {"cell": {"a": 8.347, "c": 22.401}, "sites": [["Cs", "3a", 0, 0, 0], ["Li", "3a", 0, 0, 0.4551], ["Sr", "3a", 0, 0, 0.2709], ["Sr", "3a", 0, 0, 0.7912], ["I", "9b", -0.0134, 0.325, 0.8693], ["I", "9b", 0.0171, 0.5824, 0.0395]], "relaxed_in": "r²SCAN+rVV10", "starting_structure": "a calculated one from the Alexandria database"}, "values": {"mean_charges_e": {"Cs": 0.83, "Li": 0.92, "Sr": 1.55, "I": -0.81}, "mean_basin_volumes_Å3": {"Cs": 41.1, "Li": 4.8, "Sr": 20.8, "I": 58.6}}, "ground_state": {"method": "r²SCAN+rVV10", "program": "our DFT code", "energy_above_hull_meV_per_atom": 79, "magnetic_order": "none"}, "notes_on_the_results": {"notes": ["The basins leave out 3% of the cell, where the density is under 0.001 electrons per bohr³."]}, "run_times": {"this_property": ["Our DFT code, r²SCAN+rVV10 single point with Bader charges (10 atoms, 98 k-points): 71 s on 4 vCPUs (Intel Xeon)."]}}